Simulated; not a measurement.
{"formula": "Al2GeS", "space_group": "I-42d", "property": "surface energy and band edges", "of": {"face": "(1 0 1)", "terminations": ["S, with Al at 0.62 Å and S at 1.25 Å beneath it as cut", "Al, with Ge at 0.62 Å, Al at 1.24 Å and Ge at 1.86 Å beneath it as cut"]}, "method": {"name": "r²SCAN on a slab", "program": "dft"}, "notes": ["The cut breaks 8.6 Al–S (2.43 Å) and 2.9 Al–Ge (2.42 Å) bonds per nm², for the two new faces together.", "The slab's two sides differ, so its energy and stress are their means, and any pair of numbers is in the order of the terminations.", "The slab is bare and stoichiometric. A learned potential (PET-OMat) chose its cut.", "The remaining notes are on the crystal's structure and ground state.", "The gap in r²SCAN is typically 20 to 30% too narrow, by our tests."], "caution": "Some of these results are doubtful; see the notes after them.", "values": {"mean_surface_energy_J_per_m2": null, "ionisation_energy_eV": null, "electron_affinity_eV": null}, "structure": {"cell": {"a": 5.563, "c": 11.317}, "sites": [["Al", "8d", 0.2485, 0.25, 0.125], ["Ge", "4a", 0, 0, 0], ["S", "4b", 0, 0, 0.5]], "relaxed_in": "r²SCAN", "starting_structure": "a calculated one from the Alexandria database", "slab": {"atoms": 40, "thickness_A": 25.0, "surface_cell": {"a": 5.56, "b": 6.89, "gamma": 113.8}}}, "ground_state": {"method": "r²SCAN", "program": "dft", "energy_above_hull_meV_per_atom": 41, "magnetic_order": "none"}, "notes_on_the_results": {"notes": ["As cut, the slab has an electric field inside, from a polar cut or from charge that passes between its sides, and it wasn't relaxed. Another termination of this face needn't have one. Such a field tilts a slab's levels, and makes its energy depend on its thickness. So its figures are unreliable, and none is given as a value."], "on_the_method": {"known_error": "None applies, since it gives no value."}}, "run_times": {"this_property": ["The learned potential PET-OMat, first guess at the structure, which DFT may not use (8 atoms): 11 s on 4 vCPUs (Intel Xeon).", "The learned potential PET-OMat, screening and relaxations of candidate slabs, 3 runs (at most 128 atoms): from 50 s (1 face) to 4.6 min (13 faces) on 16 vCPUs, summing to 6.3 min.", "r²SCAN relaxation in a fixed cell (24 atoms, 9 k-points, cell with vacuum, 7 steps): 27 s on 4 vCPUs (AMD EPYC 9R45).", "r²SCAN relaxation in a fixed cell, 5 runs (cell with vacuum): from 13 s (24 atoms, 9 k-points, 7 steps) to 53 s (80 atoms, 8 k-points, 6 steps) on 16 vCPUs (AMD EPYC), summing to 2.3 min.", "r²SCAN single point, 9 runs: from 8 s (8 atoms, 63 k-points) to 69 s (8 atoms, 1,040 k-points) on 4 vCPUs, summing to 3.5 min.", "r²SCAN single point, 11 runs: from 13 s (40 atoms, 9 k-points, cell with vacuum) to 3.4 min (80 atoms, 50 k-points, cell with vacuum) on 16 vCPUs (AMD EPYC), summing to 9.1 min.", "r²SCAN single point with band energies, 3 runs (cell with vacuum): from 33 s (40 atoms, 9 k-points, bands at 20 k-points) to 1.9 min (80 atoms, 18 k-points, bands at 18 k-points) on 16 vCPUs (AMD EPYC), summing to 3.2 min.", "r²SCAN single point with band energies, 2 runs (8 atoms, bands at 1 k-point): 6 s (75 k-points) and 7 s (5×5×5 k-mesh) on 4 vCPUs (AMD EPYC).", "HSE06 single point with band energies (8 atoms, 5×5×5 k-mesh, bands at 5 k-points): 16 s on 16 vCPUs (AMD EPYC).", "HSE06 single point, 3 runs (cell with vacuum): from 16 s (24 atoms, 4 k-points) to 89 s (48 atoms, 6 k-points) on 16 vCPUs, summing to 2.4 min.", "Together these used 6.6 vCPU-hours.", "These runs were for 5 cuts of its faces together."]}}